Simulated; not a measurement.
{"formula": "LaPd3Au2", "space_group": "P6/mmm", "property": "Bader charges", "method": {"name": "r²SCAN, with Bader's analysis of the density", "program": "our DFT code", "known_error": "In our tests on over 100 crystals, our DFT code's and VASP's mean charges of an element differed by 0.01 e in the median, and by about 0.3 e at most, in perchlorates, where our DFT code's match a calculation with all the electrons."}, "notes": ["A Bader charge is not an oxidation state: in a salt it's usually smaller, and in an alloy it also counts how the atoms share the space.", "Our own script averages the atoms' charges, and gives any maximum of the density on a bond between two like atoms of a non-metal or metalloid to those atoms.", "Electrons between the atoms, as in an electride, count as an atom's unless the density has a maximum there.", "The values leave out spin–orbit coupling."], "values": {"mean_charges_e": {"La": 1.79, "Pd": -0.26, "Au": -0.5}, "mean_basin_volumes_Å3": {"La": 21.6, "Pd": 18.5, "Au": 19.8}}, "structure": {"cell": {"a": 5.497, "c": 4.465}, "sites": [["La", "1a", 0, 0, 0], ["Pd", "3g", 0.5, 0, 0.5], ["Au", "2c", "1/3", "2/3", 0]], "relaxed_in": "r²SCAN", "starting_structure": "a calculated one from the Alexandria database"}, "ground_state": {"method": "r²SCAN", "program": "our DFT code", "energy_above_hull_meV_per_atom": 14, "magnetic_order": "none"}, "run_times": {"this_property": ["Our DFT code, r²SCAN single point with Bader charges (6 atoms, 891 k-points): 14 s on 4 vCPUs (AMD EPYC)."]}}